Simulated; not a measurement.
{"formula": "BiTiNbO6", "space_group": "P1", "property": "surface energy and band edges", "of": {"face": "(0 0 1)", "terminations": ["half a plane of Bi, with O at 0.42 Å and O at 1.25 Å beneath it as cut", "half a plane of Bi, with O at 0.43 Å and O at 1.02 Å beneath it as cut"]}, "method": {"name": "r²SCAN on a slab, with HSE06 for the band edges that are marked so", "program": "dft", "known_error": "In our tests on ten faces, ionisation energies were on average 0.4 eV off in HSE06 and 0.8 in r²SCAN, and up to 1.1 and 1.7 too low (MgO), and seven faces' affinities 0.3 and 0.4 eV off on average, and up to 0.9 and 1.2; the surface energy is untested."}, "notes": ["The cut leaves half of one plane on each side, and a face that ends in a whole plane can have very different values.", "The cut breaks 6.9 Bi–O (2.18 to 2.61 Å), 2.8 Nb–O (1.99 Å) and 2.8 Ti–O (1.92 Å) bonds per nm², besides 1.4 Bi–O (2.70 Å) contacts, for the two new faces together.", "The slab's two sides differ, so its energy and stress are their means, and any pair of numbers is in the order of the terminations.", "The slab is bare and stoichiometric. A learned potential (PET-OMat) chose its cut and starting positions, from which r²SCAN relaxed it, with its middle held. A reconstruction may have been missed.", "The remaining notes are on the crystal's structure and ground state.", "With spin–orbit coupling a gap in r²SCAN is usually too narrow, so it needn't be nearer the real one than the gap without."], "caution": "Some of these results are doubtful; see the notes after them.", "values": {"mean_surface_energy_J_per_m2": 0.83, "ionisation_energy_eV": [5.83, 5.95], "electron_affinity_eV": [2.96, 3.08], "ionisation_energy_hse06_eV": [6.28, 6.42], "electron_affinity_hse06_eV": [2.55, 2.69], "mean_tensile_surface_stress_averaged_over_directions_N_per_m": 0.4, "outer_atoms_move_out_from_slab_middle_A": [{"Bi": -0.3}, {"Bi": -0.04}]}, "structure": {"cell": {"a": 5.286, "b": 6.944, "c": 7.569, "alpha": 67.96, "beta": 69.97, "gamma": 81.75}, "sites": [["Bi", "1a", 0, 0, 0], ["Bi", "1a", 0.4645, 0.9902, 0.5027], ["Ti", "1a", 0.0103, 0.3565, 0.2367], ["Ti", "1a", 0.5243, 0.3655, 0.7208], ["Nb", "1a", 0.4336, 0.5996, 0.2819], ["Nb", "1a", 0.9295, 0.5887, 0.7968], ["O", "1a", 0.0111, 0.849, 0.7804], ["O", "1a", 0.1565, 0.6586, 0.1667], ["O", "1a", 0.1975, 0.3765, 0.9472], ["O", "1a", 0.2458, 0.5778, 0.5661], ["O", "1a", 0.2853, 0.2934, 0.3489], ["O", "1a", 0.4188, 0.1124, 0.739], ["O", "1a", 0.5664, 0.8641, 0.188], ["O", "1a", 0.6477, 0.6586, 0.6898], ["O", "1a", 0.7082, 0.4281, 0.4384], ["O", "1a", 0.7355, 0.5167, 0.0835], ["O", "1a", 0.7966, 0.2865, 0.8293], ["O", "1a", 0.8782, 0.0978, 0.3176]], "relaxed_in": "r²SCAN", "starting_structure": "a calculated one from the Materials Project", "slab": {"atoms": 108, "thickness_A": 20.0, "surface_cell": {"a": 6.94, "b": 10.57, "gamma": 98.2}}}, "ground_state": {"method": "r²SCAN", "program": "dft", "energy_above_hull_meV_per_atom": 10, "magnetic_order": "none"}, "notes_on_the_results": {"notes": ["Relaxing moves O atoms by up to 1.2 Å, so the values are of a face that has rearranged, and may no longer end as it was cut.", "The surface stress isn't converged with thickness: a thinner slab gives 1.0 N/m.", "The values leave out spin–orbit coupling, which takes the crystal's gap from 2.87 to 2.64 eV, and can move both band edges.", "Another cut of this face, which the learned potential puts about as low or lower, wasn't calculated to the end or failed a check.", "The remaining notes are on the crystal's structure and ground state.", "Without spin–orbit coupling, a wide gap in r²SCAN of an oxide of Bi is typically within about 10% of the measured edge of absorption."]}, "run_times": {"this_property": ["The learned potential PET-OMat, first guess at the structure, which DFT may not use (18 atoms): 18 s on 4 vCPUs (AMD EPYC).", "The learned potential PET-OMat, screening and relaxations of candidate slabs, 5 runs (at most 128 atoms): from 2.6 min (1 face) to 12 min (16 faces) on 16 vCPUs (AMD EPYC), summing to 26 min.", "r²SCAN single point, 17 runs: from 10 s (36 atoms, 24 k-points) to 7.7 min (108 atoms, 48 k-points, cell with vacuum) on 16 vCPUs (AMD EPYC), summing to 26 min.", "r²SCAN single point, 3 runs (18 atoms): from 27 s (54 k-points) to 28 s (60 k-points) on 4 vCPUs (AMD EPYC), summing to 82 s.", "r²SCAN relaxation in a fixed cell, 2 runs (6 k-points, cell with vacuum): 54 s (72 atoms, 7 steps) and 2.3 min (108 atoms, 11 steps) on 16 vCPUs (AMD EPYC).", "r²SCAN single point with band energies (108 atoms, 6 k-points, bands at 17 k-points, cell with vacuum): 2.3 min on 16 vCPUs (AMD EPYC).", "r²SCAN single point with band energies, 2 runs (18 atoms, bands at 1 k-point): 22 s (36 k-points) and 25 s (45 k-points) on 4 vCPUs (AMD EPYC).", "HSE06 single point with band energies (18 atoms, 45 k-points, bands at 7 k-points): 37 s on 16 vCPUs (AMD EPYC).", "HSE06 single point (72 atoms, 4 k-points, cell with vacuum): 2.3 min on 16 vCPUs (AMD EPYC).", "Together these used 16 vCPU-hours.", "These runs were for 8 cuts of its faces together."]}}